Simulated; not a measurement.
{"formula": "GdRu3B2", "space_group": "P6/mmm", "property": "magnetic moments under pressure", "method": {"name": "r²SCAN, from cells of slightly less and more volume with the shape and atoms relaxed, at 0 K", "program": "dft", "known_error": "In our tests of r²SCAN on three strongly magnetic metals, the net moment's fall with pressure was within 12% of the measured one in two of them, but three times too small in YFe₂, and in 29 crystals whose d ln m/d ln V was 1 or more, another meta-GGA found no magnetic order in half, and typically differed by a factor of two in the rest."}, "notes": ["The remaining notes are on the crystal's structure and ground state.", "r²SCAN can choose the wrong magnetic order in a metal."], "structure": {"cell": {"a": 5.495, "c": 3.019}, "sites": [["Gd", "1a", 0, 0, 0], ["Ru", "3g", 0.5, 0, 0.5], ["B", "2c", "1/3", "2/3", 0]], "relaxed_in": "r²SCAN", "starting_structure": "a measured one from the Crystallography Open Database"}, "values": {"log_moment_slope_with_log_volume": 0.73, "hydrostatic_bulk_modulus_GPa": 229}, "ground_state": {"method": "r²SCAN", "program": "dft", "energy_above_hull_meV_per_atom": 6, "magnetic_order": "ferromagnetic"}, "notes_on_the_results": {"notes": ["With 2% less and more volume (steps of 0.02 in ln V), and the shape and atoms relaxed, in the same magnetic order, the pressure changes by +4.79 and −4.38 GPa, which is a bulk modulus of 229 GPa. Each 1% of volume changes a by 0.32% and c by 0.35%.", "The integral of the spin density's size, which is 1.37 μB per atom, changes by −1.38% when squeezed and by +1.56% when stretched, so d ln m/d ln V is 0.73. The net moment changes by +0.069 and −0.080 μB per formula unit."]}, "run_times": {"this_property": ["r²SCAN relaxation in a fixed cell, 5 runs (6 atoms, 1,296 k-points, spin-polarised, 1 step): 8 to 12 s each on 16 vCPUs (AMD EPYC), summing to 53 s."]}}